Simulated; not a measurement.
{"formula": "Zr", "space_group": "P6_3/mmc", "property": "the elastic constants, and the bulk, shear and Young's moduli, in a hybrid", "method": {"name": "small strains in a hybrid, starting from the crystal as relaxed in r²SCANh", "program": "dft", "run_in": "r²SCANh", "as_run": ["The DFT code strained the relaxed crystal in r²SCANh. Its stresses are corrected for a coarse k-mesh by runs of r²SCAN. r²SCAN has next to no gap there, so that correction is rough. With unscreened exchange a metal's shear constants may be further off."], "in_general": "The crystal is strained slightly along each independent direction, in the hybrid that relaxed it and its own magnetic order. Each cell's atoms are relaxed on a coarse k-mesh, and r²SCAN's change of stress on a fine one corrects for that, except in a magnetic or correlated insulator, or where a strain nearly closes r²SCAN's gap. The moduli are Hill's means at 0 K. The DFT code relaxes the crystal and each strained cell's atoms, and gives the stresses. Our own scripts combine them and fit the constants.", "caveats": ["Those differ slightly, which adds to the error of any difference between the runs, and can by itself fail a check."]}, "caution": "Some of these results are doubtful; see the notes after them.", "values": {"bulk_modulus_in_GPa": 98, "shear_modulus_in_GPa": 49, "Young's_modulus_in_GPa": 125}, "structure": {"cell": {"a": 3.251, "c": 5.15}, "sites": [["Zr", "2c", "1/3", "2/3", 0.25]], "relaxed_in": "r²SCANh", "starting_structure": "a measured one from the Crystallography Open Database"}, "notes_on_the_results": {"notes": ["The DFT code strained the relaxed crystal in r²SCANh. Its stresses are corrected for a coarse k-mesh by runs of r²SCAN. r²SCAN has next to no gap there, so that correction is rough. With unscreened exchange a metal's shear constants may be further off.", "Elastic constants in GPa (atoms relaxed under strains of about 2%, x along a and y in the plane of a and b): C₁₁ = 165, C₁₂ = 63.2, C₁₃ = 62.0, C₃₃ = 174, C₄₄ = 43.6.", "A polycrystal, by Hill's mean: bulk modulus 97.6 GPa, shear modulus 48.6 GPa, Young's modulus 125 GPa, Poisson's ratio 0.29.", "With 1,764 k-points on the coarse mesh in place of 1,152, the bulk and shear moduli are 97.6 and 49.4 GPa, and single strains' stiffnesses move by up to 5%.", "Held at the hybrid's lattice and not its own, and with its atoms relaxed, r²SCAN gives a bulk modulus of 94.5 GPa and a shear modulus of 41.0 GPa."], "on_the_method": {"caveats": ["With 1,764 k-points on the coarse mesh in place of 1,152, the bulk and shear moduli are 97.6 and 49.4 GPa, and single strains' stiffnesses move by up to 5%."]}}, "run_times": {"this_calculation": ["r²SCAN relaxation in a fixed cell for the elastic constants, 5 runs (2 atoms, 10,000 k-points): from 3 s (1 step) to 46 s (3 steps) on 16 vCPUs (AMD EPYC), summing to 82 s.", "r²SCANh relaxation in a fixed cell for the elastic constants, 4 runs (2 atoms, 1,152 k-points): from 43 s (1 step) to 7.2 min (3 steps) on 16 vCPUs, summing to 13 min.", "r²SCAN single point for the elastic constants, 8 runs (2 atoms): from 3 s (1,152 k-points) to 7 s (1,764 k-points) on 4 vCPUs (AMD EPYC), summing to 41 s.", "r²SCAN single point for the elastic constants, 2 runs (2 atoms, 10,000 k-points): 5 to 6 s each on 4 vCPUs (AMD EPYC).", "r²SCAN single point for the elastic constants, 2 runs (2 atoms, 10,000 k-points): 6 to 15 s each on 16 vCPUs (AMD EPYC).", "r²SCANh single point for the elastic constants, 4 runs (2 atoms, 1,764 k-points): 36 s to 1.9 min each on 16 vCPUs (AMD EPYC), summing to 5.2 min.", "Together these used 5.3 vCPU-hours."]}}